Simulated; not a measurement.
{"formula": "Y2ZnS4", "space_group": "Pnma", "property": "Seebeck coefficient against doping and temperature", "of": {"carriers": "electrons"}, "method": {"name": "Boltzmann equation at a constant relaxation time, on r²SCAN's bands with spin–orbit coupling", "program": "The DFT code and BoltzTraP2 26.3.1", "known_error": "In our only tests with gaps over 1 eV in r²SCAN, on three oxides and TiCoSb, whose gaps reach 2.2 eV, it fell short of all 14 measured coefficients, typically by a third. Our checks add no k-points between the lines that a note describes, so a value can occasionally be off by several times what they show, above all where many bands cross near an edge, as in a supercell."}, "notes": ["Each mass is that of one parabolic band with as many electrons and the same conductivity or Seebeck coefficient.", "The values without an axis are for grains of all orientations side by side.", "While one sign of carrier conducts, the coefficient depends on how the relaxation time changes with energy, and not on its length. The second set of values has scattering in proportion to the density of states, which in doped crystals missed measurements by more, nearly always falling short, and sometimes had the wrong sign.", "The highest power factor is sought among the dopings of 10¹⁷ to 10²¹ per cm³ that give the coefficient the carriers' own sign, and leave the Fermi level within 0.5 eV of the gap.", "Doping only moves the Fermi level in the static crystal's bands, which is crude at 10²¹ per cm³. Phonon drag and polarons are left out, and whether the crystal can be so doped or so heated isn't calculated.", "The remaining notes are on the crystal's structure and ground state.", "The gap in r²SCAN is typically 20 to 30% too narrow, by our tests."], "caution": "The crystal's structure or ground state is in some doubt; see the notes after the results.", "structure": {"cell": {"a": 13.518, "b": 7.892, "c": 6.306}, "sites": [["Y", "4a", 0, 0, 0], ["Y", "4c", 0.2336, 0.25, 0.4947], ["Zn", "4c", 0.4081, 0.25, 0.912], ["S", "4c", 0.0687, 0.25, 0.7414], ["S", "4c", 0.4096, 0.25, 0.2738], ["S", "8d", 0.1679, 0.5158, 0.2463]], "relaxed_in": "r²SCAN", "starting_structure": "a calculated one from the Materials Project"}, "values": {"net_doping_per_cm3": [1e+18, 1e+19, 1e+20, 1e+21], "seebeck_coefficient_microvolt_per_K": {"300 K": [-534, -342, -185, -57], "600 K": [-663, -466, -274, -102], "900 K": [-716, -518, -322, -138]}, "seebeck_coefficient_with_scattering_by_density_of_states_microvolt_per_K": {"300 K": [-427, -233, -69, -39], "600 K": [-557, -360, -176, -66], "900 K": [-633, -435, -244, -92]}, "seebeck_coefficient_by_axis_microvolt_per_K": {"a": {"300 K": [-549, -356, -193, -44], "600 K": [-660, -462, -269, -89], "900 K": [-713, -515, -318, -138]}, "b": {"300 K": [-525, -332, -177, -66], "600 K": [-663, -465, -276, -110], "900 K": [-718, -520, -324, -139]}, "c": {"300 K": [-559, -368, -209, -41], "600 K": [-669, -471, -276, -91], "900 K": [-714, -516, -319, -132]}}, "conductivity_over_relaxation_time_1e18_per_ohm_m_s": {"300 K": [0.037, 0.37, 3.3, 23], "600 K": [0.027, 0.27, 2.6, 20], "900 K": [0.022, 0.22, 2.2, 18]}, "conductivity_over_relaxation_time_by_axis_1e18_per_ohm_m_s": {"a": {"300 K": [0.024, 0.24, 2.3, 16], "600 K": [0.019, 0.19, 1.8, 13], "900 K": [0.015, 0.15, 1.5, 12]}, "b": {"300 K": [0.073, 0.72, 6.2, 42], "600 K": [0.052, 0.51, 4.9, 39], "900 K": [0.042, 0.42, 4.1, 35]}, "c": {"300 K": [0.014, 0.14, 1.3, 10], "600 K": [0.011, 0.11, 1.1, 8.6], "900 K": [0.0094, 0.094, 0.92, 7.5]}}, "fermi_level_above_the_conduction_band_bottom_eV": {"300 K": [-0.09, -0.02, 0.05, 0.17], "600 K": [-0.25, -0.14, -0.01, 0.16], "900 K": [-0.45, -0.27, -0.09, 0.13]}, "conductivity_mass_in_electron_masses": {"300 K": [0.76, 0.77, 0.85, 1.2], "600 K": [1.0, 1.0, 1.1, 1.4], "900 K": [1.3, 1.3, 1.3, 1.5]}, "seebeck_mass_in_electron_masses": {"300 K": [1.4, 1.4, 1.8, 1.9], "600 K": [1.9, 1.9, 1.9, 1.9], "900 K": [1.9, 1.9, 1.9, 1.8]}, "highest_power_factor_over_relaxation_time_1e10_W_per_m_K2_s": {"300 K": 14, "600 K": 27, "900 K": 37}, "doping_at_that_power_factor_per_cm3": {"300 K": 3e+20, "600 K": 4e+20, "900 K": 6e+20}, "seebeck_coefficient_at_that_power_factor_microvolt_per_K": {"300 K": -128, "600 K": -166, "900 K": -176}, "gap_of_these_bands_eV": 2.75}, "ground_state": {"method": "r²SCAN", "program": "dft", "energy_above_hull_meV_per_atom": 17, "magnetic_order": "none"}, "notes_on_the_results": {"notes": ["The bands have a gap of 2.75 eV, against a gap of 2.77 eV without spin–orbit coupling.", "The sums count the calculated bands' states within 1.2 eV of the band edges, with BoltzTraP2's limit on the Fermi function's argument (fd._FD_XMAX) set to 60. For the second set, our script finds the mean squared velocity at each energy in bins of 0.005 meV, on up to eight randomly shifted k-meshes.", "BoltzTraP2 interpolated the bands from 189 k-points that symmetry leaves distinct, and misses further points near the edges by about 3 meV. The crystal's lattice planes lie up to 13.5 Å apart, so each k-point near a band edge was put on a line of 12 across the zone, at right angles to those planes. As a check, the sums were repeated with lines of half as many, and with a Fourier series that is smoother from one line to the next, each time with other random shifts. That changes the given tables of Seebeck coefficients and conductivities by 5% or less, with a coefficient's size taken as at least 86 μV/K and at most 500.", "The remaining notes are on the crystal's structure and ground state.", "Learned potentials relaxed some other structures of this formula and put them higher, and DFT didn't calculate them, so one may still be lower."]}, "run_times": {"this_property": ["r²SCAN+SOC single point with band energies, 3 runs (28 atoms, 18 k-points): from 23 s (bands at 26 k-points) to 2.0 min (bands at 70 k-points) on 16 vCPUs, summing to 3.1 min.", "r²SCAN+SOC single point with band energies (28 atoms, 18 k-points, bands at 107 k-points): 7.5 min on 16 vCPUs (Intel Xeon).", "BoltzTraP2, band interpolation and Boltzmann transport, 3 runs (28 atoms, 25 bands): from 18 s (129 irreducible k-points) to 22 s (189 irreducible k-points) on 4 vCPUs (AMD EPYC), summing to 59 s.", "Together these used 2.9 vCPU-hours."]}}